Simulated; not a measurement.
{"material": "amorphous SiO₂/largely crystalline HfO₂ with an oxide layer of 75% Be and 25% Ce", "family": "dipole layers between amorphous silica and largely crystalline hafnia", "design": {"dopant": "Be", "codopant": "Ce", "share": 25}, "added_cations_1e14_per_cm2": {"Be": 5.44, "Ce": 1.81}, "method": "Learned potentials made this structure. NEP89 quenched the two films, and PET-MAD relaxed them, and then, with every mass set to 25 u, melted the middle of the stack at 5000 K, held it at 3200 K for 4.5 ps, cooled it to 1400 K in 9 ps and then to 100 K, and relaxed it. r²SCAN at 500 eV (PAW, Γ point, dipole correction) then relaxed it for up to 12 steps, towards 0.12 eV/Å. Atoms tagged 0 stayed where the potentials put them, and those tagged 2 moved as one body. The undoped stacks' and crystalline oxides' values were calculated beforehand in the DFT code, with the same PAW files. A threshold shift is the vacuum step of a blank, which is the same stack with a layer of HfO₂, less this stack's.", "check_against_measurements": "This method missed its check: for six elements, differences between mean shifts were 0.32 V off, where 0.25 was allowed and predicting no change gives 0.44. That supports a large change's direction, and not its size. The other quantities are unchecked. No measured shift was compared for Be. No measured shift was compared for Ce.", "limits": "There is no silicon channel, gate metal or fixed charge, and the layer was put at the interface by hand. The potentials have no explicit long-range electrostatics. PET-MAD's energies favour large dipoles more than r²SCAN's do, so it probably exaggerates differences between layers. The slab's free faces can set its gap. The melt's height is fixed by an assumed volume for each oxide, which the added thickness mostly repeats.", "note": "This is one small glass. Its step scatters from glass to glass by 0.6 to 1.2 V, depending on the layer, so only the mean of many is a prediction. A state's shares are as the DFT code divides it among the atoms, and another division would give other shares.", "zero_of_the_shifts": "The blank only adds HfO₂ to HfO₂, which should shift nothing, yet its vacuum step lies 0.26 ± 0.05 V from that of the stack with no layer, for an unknown cause. So the zero of these shifts is unsure by about that much, and those from the blank were mostly more negative than the measured ones. This layer's mean shift is negative from the blank and positive from the stack with no layer, so the calculation doesn't show which way it moves a threshold.", "threshold_shift_of_all_cells_V": {"mean": -0.1, "standard_error": 0.067, "cells": 124, "mean_from_the_stack_with_no_layer": 0.153}, "r2SCAN": {"vacuum_step_hafnia_less_silica_eV": -0.886, "slab_gap_eV": 1.377, "highest_filled_state_shares": {"O": 0.95, "Si": 0.0, "Hf": 0.05, "Be": 0.0, "Ce": 0.0}, "lowest_empty_state_shares": {"O": 0.03, "Si": 0.0, "Hf": 0.0, "Be": 0.0, "Ce": 0.96}, "threshold_shift_V": -0.479, "largest_force_left_eV_per_angstrom": 0.081, "dopants": {"Be": {"effective_coordination_number": 3.2, "oxygen_bond_angstrom": 1.58, "share_of_its_oxygens_on_Si": 0.38, "share_of_its_oxygens_on_Hf": 0.46}, "Ce": {"effective_coordination_number": 3.82, "oxygen_bond_angstrom": 2.127, "share_of_its_oxygens_on_Si": 0.5, "share_of_its_oxygens_on_Hf": 0.25}}, "Si_O_Si_bridges": 41, "oxygens_on_one_Si": 14, "O_O_bonds": 0}, "structure_from_the_learned_potentials": {"cell_angstrom": [10.5, 10.5, 28.0], "elements": "O O O O O Si Si O Si Si Si Si O O O O O O Si O O O Si O Si Si O Si Si O O O O O O Si O O O O Si O O O O Si Si Si O O O Si Si Si O O O O O O O Si O O O Si O O Si Si O O Hf O O O Hf Hf O O O O Hf O O Hf O O Hf O Hf O O O Hf O O O O O Hf Hf O O O O O O O Hf O O O O O O O Hf Hf Hf Hf O O O O O Hf O O Hf Hf O O Hf Hf O O Hf Hf O Hf Hf O O Be O Be O O Be O Be Ce O Be O O Ce O Be O O", "tags": "000111011101001011000011101100111010001100010100101011000010011110001111122112112121112111222211122221122222211211121122211122222212112112111221111111111111111111", "positions_angstrom": [[0.65, 7.372, 8.6], [7.923, 1.244, 8.829], [8.606, 9.774, 5.816], [3.978, 4.512, 10.849], [3.072, 10.066, 10.47], [7.683, 6.972, 9.975], [7.054, 9.508, 6.258], [6.547, 8.005, 10.409], [7.939, 2.85, 9.186], [5.216, 7.753, 11.283], [3.577, 5.791, 7.19], [0.04, 8.855, 14.107], [9.646, 9.429, 8.123], [1.666, 3.479, 5.264], [9.083, 7.731, 10.128], [0.365, 2.667, 7.362], [0.645, 7.638, 13.146], [4.918, 9.225, 11.926], [6.63, 6.561, 6.994], [2.725, 1.775, 6.885], [2.504, 6.864, 6.591], [7.392, 6.573, 8.438], [0.716, 1.205, 12.926], [1.108, 1.123, 11.365], [8.549, 2.394, 11.867], [6.426, 0.661, 8.566], [5.488, 0.514, 9.899], [8.63, 5.374, 12.407], [10.016, 9.482, 6.555], [9.395, 3.806, 5.491], [9.073, 2.878, 10.406], [7.795, 5.739, 11.065], [4.091, 7.172, 10.259], [0.58, 0.2, 6.372], [7.143, 1.691, 11.942], [1.262, 1.297, 7.375], [8.175, 3.65, 7.804], [7.003, 2.709, 5.564], [6.55, 3.36, 9.828], [1.639, 2.285, 13.656], [0.353, 3.848, 6.215], [1.536, 0.612, 8.803], [5.041, 6.431, 7.282], [4.254, 1.217, 12.18], [3.737, 4.37, 6.445], [3.556, 7.988, 18.062], [5.783, 1.675, 5.874], [3.136, 2.977, 5.88], [8.361, 3.783, 12.802], [4.432, 2.27, 5.147], [9.632, 1.721, 12.924], [7.929, 3.869, 6.217], [3.216, 5.793, 10.22], [1.564, 0.034, 10.278], [6.676, 9.743, 7.831], [6.801, 7.912, 6.089], [5.627, 1.62, 7.508], [6.175, 0.134, 5.432], [0.442, 8.468, 15.601], [0.434, 5.36, 6.832], [0.163, 8.031, 6.138], [10.221, 8.476, 9.302], [0.554, 9.29, 10.407], [8.268, 6.117, 13.783], [3.44, 3.945, 15.524], [0.928, 6.899, 7.044], [2.892, 5.455, 8.622], [7.207, 5.324, 6.107], [4.476, 0.044, 11.091], [1.054, 6.164, 12.596], [1.99, 6.148, 11.278], [4.39, 6.939, 17.099], [10.069, 2.931, 16.931], [1.564, 0.213, 20.84], [10.308, 8.318, 22.85], [6.809, 6.709, 19.197], [0.228, 7.753, 17.425], [3.311, 1.63, 21.324], [2.827, 0.857, 16.542], [1.476, 3.238, 17.524], [6.812, 0.26, 22.795], [10.086, 4.181, 18.688], [10.309, 6.878, 21.327], [4.127, 6.12, 14.63], [6.683, 4.249, 18.592], [8.525, 5.533, 18.681], [5.059, 7.993, 21.037], [5.771, 0.13, 14.808], [1.329, 0.322, 18.192], [5.269, 1.974, 17.232], [5.06, 9.466, 22.425], [8.571, 5.464, 20.841], [3.31, 0.26, 22.797], [8.557, 7.99, 21.039], [3.356, 2.756, 17.147], [3.559, 4.282, 18.538], [6.374, 7.708, 15.448], [6.806, 8.319, 22.853], [5.06, 2.744, 21.034], [6.812, 5.509, 22.796], [5.06, 4.215, 22.424], [7.629, 6.114, 15.625], [10.261, 9.452, 18.472], [10.313, 5.509, 22.801], [3.31, 5.511, 22.798], [3.311, 8.32, 22.851], [8.571, 0.213, 20.841], [1.562, 5.463, 20.842], [10.312, 0.258, 22.798], [7.301, 9.512, 15.288], [6.023, 4.844, 16.044], [8.561, 2.741, 21.038], [3.363, 6.856, 19.249], [10.439, 1.415, 19.258], [3.236, 1.375, 19.072], [1.56, 7.991, 21.04], [0.1, 0.999, 16.782], [1.458, 4.988, 18.734], [3.309, 6.88, 21.326], [6.808, 6.88, 21.327], [1.561, 9.465, 22.426], [4.637, 9.157, 18.343], [8.776, 7.008, 17.047], [8.416, 2.185, 17.811], [5.065, 0.217, 20.84], [10.312, 3.068, 22.848], [8.561, 9.464, 22.426], [6.809, 3.07, 22.85], [1.563, 2.741, 21.037], [1.563, 4.214, 22.426], [8.721, 0.378, 18.642], [3.313, 3.069, 22.85], [7.723, 10.009, 17.092], [5.171, 5.566, 18.691], [6.81, 1.631, 21.325], [10.312, 6.638, 19.202], [10.273, 3.538, 14.944], [8.564, 4.215, 22.425], [5.036, 0.497, 18.721], [6.833, 1.015, 19.302], [6.943, 3.068, 16.812], [10.312, 1.628, 21.324], [5.062, 5.466, 20.839], [10.202, 5.427, 12.114], [8.973, 2.973, 14.268], [5.291, 4.274, 13.504], [1.08, 3.633, 14.141], [0.882, 10.228, 13.624], [8.48, 4.578, 16.754], [4.909, 5.763, 13.315], [3.805, 8.693, 15.158], [4.849, 4.589, 15.016], [3.702, 0.04, 14.583], [5.506, 6.751, 12.451], [2.852, 5.255, 14.842], [1.42, 6.125, 17.166], [8.938, 9.17, 14.123], [5.4, 3.101, 11.638], [7.889, 2.481, 15.192], [4.652, 7.388, 15.552], [1.669, 5.155, 13.809], [2.136, 8.766, 17.854]]}, "structure_after_r2SCAN": {"cell_angstrom": [10.5, 10.5, 28.0], "elements": "O O O O O Si Si O Si Si Si Si O O O O O O Si O O O Si O Si Si O Si Si O O O O O O Si O O O O Si O O O O Si Si Si O O O Si Si Si O O O O O O O Si O O O Si O O Si Si O O Hf O O O Hf Hf O O O O Hf O O Hf O O Hf O Hf O O O Hf O O O O O Hf Hf O O O O O O O Hf O O O O O O O Hf Hf Hf Hf O O O O O Hf O O Hf Hf O O Hf Hf O O Hf Hf O Hf Hf O O Be O Be O O Be O Be Ce O Be O O Ce O Be O O", "tags": "000111011101001011000011101100111010001100010100101011000010011110001111122112112121112111222211122221122222211211121122211122222212112112111221111111111111111111", "positions_angstrom": [[0.65, 7.372, 8.6], [7.923, 1.244, 8.829], [8.606, 9.774, 5.816], [4.002, 4.54, 10.853], [3.098, 10.055, 10.466], [7.736, 6.995, 9.951], [7.054, 9.508, 6.258], [6.626, 8.062, 10.369], [7.955, 2.849, 9.178], [5.294, 7.76, 11.214], [3.577, 5.791, 7.19], [0.131, 8.975, 13.961], [9.646, 9.429, 8.123], [1.666, 3.479, 5.264], [9.126, 7.754, 10.136], [0.365, 2.667, 7.362], [0.696, 7.737, 13.017], [4.96, 9.206, 11.889], [6.63, 6.561, 6.994], [2.725, 1.775, 6.885], [2.504, 6.864, 6.591], [7.392, 6.573, 8.438], [0.824, 1.326, 12.844], [1.199, 1.226, 11.285], [8.608, 2.444, 11.838], [6.426, 0.661, 8.566], [5.502, 0.526, 9.901], [8.732, 5.418, 12.333], [10.016, 9.482, 6.555], [9.395, 3.806, 5.491], [9.11, 2.903, 10.362], [7.875, 5.737, 10.996], [4.19, 7.169, 10.178], [0.58, 0.2, 6.372], [7.206, 1.733, 11.927], [1.262, 1.297, 7.375], [8.175, 3.65, 7.804], [7.003, 2.709, 5.564], [6.569, 3.369, 9.822], [1.758, 2.414, 13.545], [0.353, 3.848, 6.215], [1.536, 0.612, 8.803], [5.041, 6.431, 7.282], [4.28, 1.201, 12.171], [3.737, 4.37, 6.445], [3.731, 8.168, 17.864], [5.783, 1.675, 5.874], [3.136, 2.977, 5.88], [8.448, 3.843, 12.75], [4.432, 2.27, 5.147], [9.736, 1.806, 12.864], [7.929, 3.869, 6.217], [3.271, 5.818, 10.194], [1.6, 0.053, 10.272], [6.676, 9.743, 7.831], [6.801, 7.912, 6.089], [5.627, 1.62, 7.508], [6.175, 0.134, 5.432], [0.571, 8.618, 15.443], [0.434, 5.36, 6.832], [0.163, 8.031, 6.138], [10.252, 8.5, 9.305], [0.574, 9.326, 10.411], [8.394, 6.219, 13.676], [3.54, 4.104, 15.447], [0.928, 6.899, 7.044], [2.892, 5.455, 8.622], [7.207, 5.324, 6.107], [4.501, 0.029, 11.085], [1.124, 6.251, 12.528], [2.066, 6.248, 11.223], [4.554, 7.091, 16.924], [10.231, 3.092, 16.835], [1.746, 0.416, 20.666], [10.49, 8.522, 22.676], [6.986, 6.91, 19.01], [0.396, 7.921, 17.27], [3.493, 1.833, 21.149], [2.95, 1.036, 16.414], [1.635, 3.404, 17.423], [6.994, 0.463, 22.621], [10.249, 4.373, 18.55], [10.491, 7.081, 21.152], [4.243, 6.236, 14.505], [6.862, 4.443, 18.445], [8.693, 5.706, 18.52], [5.241, 8.196, 20.862], [5.85, 0.27, 14.664], [1.494, 0.487, 18.058], [5.414, 2.128, 17.069], [5.242, 9.669, 22.251], [8.753, 5.668, 20.666], [3.492, 0.464, 22.622], [8.739, 8.194, 20.864], [3.51, 2.933, 17.078], [3.732, 4.475, 18.417], [6.51, 7.873, 15.285], [6.988, 8.522, 22.679], [5.242, 2.947, 20.859], [6.994, 5.712, 22.621], [5.242, 4.419, 22.25], [7.756, 6.272, 15.509], [10.432, 9.615, 18.313], [10.495, 5.713, 22.626], [3.492, 5.714, 22.624], [3.493, 8.524, 22.677], [8.753, 0.416, 20.666], [1.744, 5.666, 20.667], [10.494, 0.462, 22.624], [7.41, 9.69, 15.131], [6.156, 4.991, 15.918], [8.743, 2.945, 20.864], [3.549, 7.071, 19.078], [10.604, 1.601, 19.081], [3.424, 1.552, 18.914], [1.742, 8.194, 20.866], [0.241, 1.156, 16.647], [1.625, 5.184, 18.58], [3.491, 7.084, 21.151], [6.99, 7.083, 21.152], [1.743, 9.669, 22.252], [4.824, 9.334, 18.106], [8.952, 7.166, 16.884], [8.58, 2.372, 17.704], [5.247, 0.42, 20.666], [10.494, 3.272, 22.673], [8.743, 9.668, 22.251], [6.991, 3.273, 22.675], [1.745, 2.944, 20.862], [1.745, 4.418, 22.251], [8.888, 0.543, 18.471], [3.495, 3.272, 22.676], [7.852, 10.187, 16.922], [5.351, 5.76, 18.533], [6.992, 1.835, 21.15], [10.514, 6.814, 19.026], [10.407, 3.659, 14.832], [8.746, 4.418, 22.251], [5.221, 0.655, 18.562], [7.004, 1.198, 19.124], [7.099, 3.21, 16.689], [10.494, 1.831, 21.15], [5.244, 5.669, 20.665], [10.308, 5.452, 12.042], [9.113, 3.068, 14.197], [5.356, 4.3, 13.449], [1.213, 3.763, 14.047], [0.998, 10.336, 13.5], [8.632, 4.724, 16.593], [4.974, 5.78, 13.201], [3.913, 8.804, 15.025], [4.945, 4.717, 14.946], [3.771, 0.169, 14.508], [5.636, 6.724, 12.336], [2.934, 5.437, 14.823], [1.612, 6.283, 16.975], [9.037, 9.302, 13.958], [5.425, 3.106, 11.619], [8.02, 2.556, 15.088], [4.812, 7.528, 15.379], [1.77, 5.292, 13.754], [2.308, 8.937, 17.672]]}, "run_times": ["melt and quench of 2 cells with the learned potential PET-MAD, 64 runs (162 atoms): 1,854 to 4,591 s each on 4 vCPUs (AMD EPYC, Intel Xeon).", "r²SCAN relaxation, 128 runs (162 atoms): 320 to 6,192 s each on 16 vCPUs (AMD EPYC, Intel Xeon).", "HSE06 single point, 4 runs (162 atoms): 455 to 1,738 s each on 16 vCPUs (AMD EPYC, Intel Xeon)."]}